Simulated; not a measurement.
{"formula": "Mo2RhIr5", "space_group": "Amm2", "property": "orbital make-up of the electronic states", "method": {"name": "r²SCAN, with Löwdin's projections of the states", "program": "our DFT code", "known_error": "In our tests on 61 crystals, our DFT code and VASP agreed within 0.05 eV on a centre and 1 point on a share nine times in ten, but another choice of orbitals often changes a share by 10 to 60% of itself, and typically moves a centre by 0.1 eV, or by 0.3 for an early metal's d and 0.7 for a metal's p."}, "notes": ["Our DFT code projects the states on free atoms' orbitals, made orthogonal by Löwdin's method, and our own script averages over energy, so counts and shares are approximate.", "A shell's centre is the mean energy of the middle 80% of its filled states, over all its element's atoms, and its marks are the means around their 10% and 90% points. Its count includes its share of the bonds, so a formally empty shell has one too.", "Energies are from the Fermi level, and states are counted down to −12 eV, or −17 for Mo 4d. A shell may have gaps between its marks, so its centre is a mean and needn't be a level. Weight in a distant band can pull a mark far out, and the centre too.", "Densities of states are of both spins, and are converged to about 5%, except beside narrow peaks and in dips. Those at the Fermi level are averaged over about 0.1 eV, so beside a steep edge they take in its tail.", "The rest of the states lies in shells that aren't named, such as most elements' outer s, or in no orbital, as between the atoms. Most metals' empty p shells aren't projected on, so their neighbours' counts and shares take in part of that weight.", "These states are calculated without spin–orbit coupling, which would split Ir 5d."], "structure": {"cell": {"a": 4.381, "b": 5.498, "c": 9.511}, "sites": [["Mo", "2a", 0, 0, 0], ["Mo", "2b", 0.5, 0, 0.3325], ["Rh", "2a", 0, 0, 0.4989], ["Ir", "2b", 0.5, 0, 0.8315], ["Ir", "4d", 0, 0.2488, 0.7493], ["Ir", "4e", 0.5, 0.2487, 0.5819]], "relaxed_in": "r²SCAN", "starting_structure": "a calculated one from the Open Quantum Materials Database"}, "values": {"filled_shells": {"Mo 4d": {"electrons_per_atom": 5.1, "centre_eV": -3.72, "lower_mark_eV": -6.8, "upper_mark_eV": -1.1}, "Rh 4d": {"electrons_per_atom": 8.1, "centre_eV": -3.64, "lower_mark_eV": -6.3, "upper_mark_eV": -1.3}, "Ir 5d": {"electrons_per_atom": 7.8, "centre_eV": -4.06, "lower_mark_eV": -6.7, "upper_mark_eV": -1.4}}, "states_at_the_fermi_level_per_eV_per_atom": 0.58, "mean_states_per_eV_per_atom_in_ranges_from_the_fermi_level": {"−1.5 to 0 eV": 0.6, "−0.3 to 0 eV": 0.55, "0 to 0.3 eV": 0.7, "0 to 1.5 eV": 1.04}, "shares_at_the_fermi_level_percent": {"Ir 5d": 52, "Mo 4d": 29, "Rh 4d": 13, "the rest": 6}, "states_at_the_fermi_level_per_eV_per_atom_of_its_element": {"Mo 4d": 0.67, "Rh 4d": 0.6, "Ir 5d": 0.48}}, "ground_state": {"method": "r²SCAN", "program": "our DFT code", "energy_above_hull_meV_per_atom": 0, "magnetic_order": "none"}, "notes_on_the_results": {"notes": ["Within 1.5 eV of the Fermi level the density of states, per eV and atom and averaged over about 0.1 eV, is highest (1.43) at +0.70 eV. Within 1.5 eV of the Fermi level it is lowest (0.40) at −0.70 eV."]}, "run_times": {"this_property": ["Our DFT code, r²SCAN single point with density of states (8 atoms, 8×8×8 k-mesh, 2,940-point k-mesh for the density of states): 42 s on 16 vCPUs (AMD EPYC)."]}}